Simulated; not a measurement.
{"formula": "CeRhAs", "space_group": "Cmcm", "property": "the elastic constants, and the bulk, shear and Young's moduli, in a hybrid", "method": {"name": "small strains in a hybrid, starting from the crystal as relaxed in PBE0", "program": "dft", "run_in": "PBE0", "as_run": ["There are no elastic constants in PBE0. A strained cell's energy doesn't fit a stress that is linear in the strain, as happens near an instability. That was in r²SCAN at PBE0's lattice, where the cells are first relaxed, so none was run in PBE0."], "in_general": "The crystal is strained slightly along each independent direction, in the hybrid that relaxed it and its own magnetic order. Each cell's atoms are relaxed on a coarse k-mesh, and r²SCAN's change of stress on a fine one corrects for that, except in a magnetic or correlated insulator, or where a strain nearly closes r²SCAN's gap. The moduli are Hill's means at 0 K. The DFT code relaxes the crystal and each strained cell's atoms, and gives the stresses. Our own scripts combine them and fit the constants."}, "structure": {"cell": {"a": 4.173, "b": 7.437, "c": 8.242}, "sites": [["Ce", "4a", 0, 0, 0], ["Rh", "4c", 0, 0.34, 0.25], ["As", "4c", 0, 0.668, 0.25]], "relaxed_in": "PBE0", "starting_structure": "a measured one from the Crystallography Open Database"}, "values": {"bulk_modulus_in_GPa": null, "shear_modulus_in_GPa": null, "Young's_modulus_in_GPa": null}, "notes_on_the_results": {"notes": ["There are no elastic constants in PBE0. A strained cell's energy doesn't fit a stress that is linear in the strain, as happens near an instability. That was in r²SCAN at PBE0's lattice, where the cells are first relaxed, so none was run in PBE0."]}, "run_times": {"this_calculation": ["r²SCAN relaxation in a fixed cell for the elastic constants, 14 runs (24 atoms, 6×6×6 k-mesh, spin-polarised): from 27 min (5 steps) to 3.0 h (10 steps) on 16 vCPUs, summing to 17 h.", "r²SCAN relaxation in a fixed cell for the elastic constants, with its SCF unconverged, 8 runs (24 atoms, 6×6×6 k-mesh, spin-polarised): from 22 min to 2.2 h (4 steps) on 16 vCPUs, summing to 7.0 h.", "Together these used 390 vCPU-hours."]}}